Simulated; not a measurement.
{"formula": "SrCo2Al3", "space_group": "Cmcm", "property": "magnetic ordering temperature, exchange couplings and magnons", "method": {"name": "r²SCAN linear response, with a classical Monte Carlo", "program": "The DFT code and UppASD 6.0.2"}, "notes": ["The spins are turned slightly, with all the electrons free to relax, and the energy is mapped on E = −Σ J e·e over pairs of unit vectors, so a positive J favours parallel spins.", "The Curie–Weiss temperature is much rougher than an ordering temperature, and can have the wrong sign where couplings compete.", "A coupling's neighbours are the number of such pairs that an atom of its first site has, on average.", "The remaining notes are on the crystal's structure and ground state.", "r²SCAN puts the magnetic metals Cr, Fe and Co too low in energy beside many of their compounds, so one that has been made can seem unstable, most of all where that element is among its competing phases.", "r²SCAN can give a metal moments that are too large, or that the real one lacks, and can choose the wrong order."], "caution": "Some of these results are doubtful; see the notes after them.", "values": {"neel_temperature_K": 359, "mean_field_temperature_K": 862, "curie_weiss_temperature_K": 756, "model_keeps_the_order": true, "magnon_bandwidth_meV": 719, "fastest_magnon_speed_km_per_s": 37, "mean_spins_with_what_they_induce_μB": {"Co": 1.28}, "chief_couplings": [{"pair": "Co–Co", "distance_Å": 2.5, "neighbours": 2, "spins": "parallel", "J_meV": 93.9}, {"pair": "Co–Co", "distance_Å": 4.15, "neighbours": 2, "spins": "opposed", "J_meV": -21.2}, {"pair": "Co–Co", "distance_Å": 4.19, "neighbours": 1, "spins": "parallel", "J_meV": -11.5}, {"pair": "Co–Co", "distance_Å": 4.85, "neighbours": 4, "spins": "opposed", "J_meV": 12.3}, {"pair": "Co–Co", "distance_Å": 4.88, "neighbours": 2, "spins": "parallel", "J_meV": 10.7}, {"pair": "Co–Co", "distance_Å": 6.5, "neighbours": 2, "spins": "opposed", "J_meV": -5.7}, {"pair": "Co–Co", "distance_Å": 6.5, "neighbours": 2, "spins": "opposed", "J_meV": -3.2}]}, "structure": {"cell": {"a": 10.405, "b": 8.058, "c": 5.003}, "sites": [["Sr", "4c", 0, 0.1543, 0.25], ["Co", "8e", 0.2985, 0, 0], ["Al", "4c", 0, 0.5626, 0.25], ["Al", "8g", 0.2012, 0.7706, 0.25]], "relaxed_in": "r²SCAN", "starting_structure": "a calculated one from the Alexandria database"}, "ground_state": {"method": "r²SCAN", "program": "dft", "energy_above_hull_meV_per_atom": 121, "magnetic_order": "antiferromagnetic"}, "notes_on_the_results": {"notes": ["With all its spins parallel, the crystal lies 31 meV per spin above this order in r²SCAN, which is far more than in the model. So its spins don't follow the model, and none of these values can be relied on.", "In this calculation it is a metal.", "All of one atom's couplings add up to: Co +223 meV. In such a sum each counts as positive where it favours this order. The model fades them out between 12 and 24 Å, and each sum is of the faded ones, though the chief couplings are given whole. In the model, parallel spins lie 14 meV per spin above this order, with the structure held.", "In the model this order is stable against every small turn, so no spiral, canting or other order lies lower.", "Couplings that oppose this order cancel 31% of those that favour it. The Monte Carlo's figure is sensitive to errors in that share.", "The magnons are from linear spin-wave theory without anisotropy. The long waves' speed in the slowest direction couldn't be settled. The higher magnons would be broadened by the electrons' spin flips.", "The response is on a k-mesh of 216 points, with a smearing of 0.1 eV.", "A metal's distant couplings converge slowly. In our test on 142 metals of up to 16 atoms, by the force theorem, a k-mesh 1.5 times as fine, with the couplings faded out by 36 Å, changed the mean-field temperature by a median 1%. It changed those stiffnesses and magnon speeds that we would give as values by a median 3%, and one in ten by over 14%, and it reversed the order's stability against small turns in 9 of the metals.", "The remaining notes are on the crystal's structure and ground state.", "Against the structure on which the magnetic orders were first compared, the lowest one's relaxation strains the crystal by up to 2.6% and shifts atoms by up to 0.04 Å."]}, "run_times": {"this_property": ["r²SCAN single point (24 atoms, 40 k-points, spin-polarised, light settings): 32 s on 4 vCPUs (Intel Xeon).", "r²SCAN single point with exchange couplings (24 atoms, 216 k-points, spin-polarised): 10 min on 16 vCPUs (Intel Xeon).", "UppASD, classical Heisenberg Monte Carlo temperature scan with the model's ground state and spin waves (8 spins and 4,464 couplings per cell, supercells of some thousands of spins): 6.3 min on 4 vCPUs (AMD EPYC).", "Together these used 3.2 vCPU-hours."]}}